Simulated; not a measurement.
{"formula": "NiFe3Cr2(PO4)6", "space_group": "P1", "property": "electric field gradients and quadrupole couplings", "method": {"name": "r²SCAN+U (U = 2.4 eV on Ni, 2.5 eV on Fe and 1 eV on Cr)", "program": "our DFT code", "known_error": "In our tests on 74 crystals, none a known magnet or with a U, 83 quadrupole couplings lay typically 10% from the measured ones, but small ones can be far off, and in four salts with nearly degenerate d orbitals Fe's Mössbauer splittings were mostly 1.6 to 3 times too large."}, "notes": ["The gradients are for atoms at rest. Vzz is the tensor's principal value of largest size. A coupling is the size of eQVzz/h, for the isotope's tabulated quadrupole moment Q (Stone, IAEA, INDC(NDS)-0833, 2021). A site's number counts its element's sites in the structure's order.", "The gradient at Ni is less sure than the known error says. In our repeats of gradients over 0.3 × 10²¹ V/m² that passed our other checks, our DFT code's and VASP's sizes differed by over a quarter at 17 of 48 sites of Ni and 12 of 44 of Ir, against 4% of all others.", "The gradients are those of the magnetic state, whose order, uneven filling of the orbitals or slight distortion can give a site a gradient or an asymmetry that the structure's symmetry forbids. Where it makes a site's atoms differ, the largest is given. An NQR line leaves out the hyperfine field of that order, which would split it.", "The remaining notes are on the crystal's structure and ground state.", "In our tests on oxides, the gap in r²SCAN with a U missed measured ones by 0.5 eV on average, and was about as often too wide as too narrow.", "r²SCAN+U can choose the wrong magnetic order, or give one to a crystal that really has none.", "With a U, an order of the d orbitals can distort a crystal far more than it really does."], "caution": "Some of these results are doubtful; see the notes after them.", "structure": {"cell": {"a": 8.266, "b": 8.271, "c": 8.296, "alpha": 62.26, "beta": 61.85, "gamma": 62.2}, "sites": [["Ni", "1a", 0, 0, 0], ["Fe", "1a", 0.2949, 0.2883, 0.2871], ["Fe", "1a", 0.4998, 0.4954, 0.496], ["Fe", "1a", 0.8005, 0.788, 0.7826], ["Cr", "1a", 0.1471, 0.1436, 0.1387], ["Cr", "1a", 0.6493, 0.6413, 0.6407], ["P", "1a", 0.1028, 0.6962, 0.3884], ["P", "1a", 0.1954, 0.5934, 0.892], ["P", "1a", 0.3973, 0.0902, 0.6903], ["P", "1a", 0.6001, 0.8932, 0.1903], ["P", "1a", 0.698, 0.3924, 0.0875], ["P", "1a", 0.8991, 0.1924, 0.5931], ["O", "1a", 0.0446, 0.6255, 0.8164], ["O", "1a", 0.0533, 0.2074, 0.3863], ["O", "1a", 0.0823, 0.9003, 0.2373], ["O", "1a", 0.1438, 0.7488, 0.9689], ["O", "1a", 0.159, 0.5366, 0.3124], ["O", "1a", 0.2145, 0.387, 0.0444], ["O", "1a", 0.2443, 0.0757, 0.895], ["O", "1a", 0.2543, 0.6616, 0.4642], ["O", "1a", 0.3247, 0.1313, 0.5343], ["O", "1a", 0.3952, 0.0419, 0.2044], ["O", "1a", 0.4011, 0.5822, 0.736], ["O", "1a", 0.4705, 0.2487, 0.645], ["O", "1a", 0.5502, 0.3067, 0.1277], ["O", "1a", 0.5542, 0.8877, 0.703], ["O", "1a", 0.5941, 0.7369, 0.3909], ["O", "1a", 0.6398, 0.4723, 0.2444], ["O", "1a", 0.6568, 0.8174, 0.0318], ["O", "1a", 0.7084, 0.5476, 0.8857], ["O", "1a", 0.7425, 0.3971, 0.5751], ["O", "1a", 0.7505, 0.9744, 0.1571], ["O", "1a", 0.825, 0.0366, 0.6325], ["O", "1a", 0.8982, 0.7018, 0.5429], ["O", "1a", 0.9033, 0.2439, 0.0759], ["O", "1a", 0.9681, 0.1543, 0.7486]], "relaxed_in": "r²SCAN+U (U = 2.4 eV on Ni, 2.5 eV on Fe and 1 eV on Cr)", "starting_structure": "a calculated one from the Materials Project"}, "values": {"sites": {"Ni": {"Vzz_1e21_V_per_m2": -6.73, "asymmetry": 0.36, "isotope": "61Ni", "quadrupole_coupling_size_MHz": 26.4, "highest_NQR_line_MHz": 13.5}, "Fe1": {"Vzz_1e21_V_per_m2": 2.29, "asymmetry": 0.32}, "Fe2": {"Vzz_1e21_V_per_m2": 2.67, "asymmetry": 0.37}, "Fe3": {"Vzz_1e21_V_per_m2": 2.53, "asymmetry": 0.69}, "Cr1": {"Vzz_1e21_V_per_m2": -1.56, "asymmetry": 0.39, "isotope": "53Cr", "quadrupole_coupling_size_MHz": 5.67, "highest_NQR_line_MHz": 2.91}, "Cr2": {"Vzz_1e21_V_per_m2": -1.13, "asymmetry": 0.31, "isotope": "53Cr", "quadrupole_coupling_size_MHz": 4.11, "highest_NQR_line_MHz": 2.09}, "P1": {"Vzz_1e21_V_per_m2": 2.19, "asymmetry": 0.34}, "P2": {"Vzz_1e21_V_per_m2": 2.63, "asymmetry": 0.82}, "P3": {"Vzz_1e21_V_per_m2": 2.16, "asymmetry": 0.45}, "P4": {"Vzz_1e21_V_per_m2": 2.05, "asymmetry": 0.62}, "P5": {"Vzz_1e21_V_per_m2": 1.88, "asymmetry": 0.42}, "P6": {"Vzz_1e21_V_per_m2": 2.74, "asymmetry": 0.9}, "O1": {"Vzz_1e21_V_per_m2": 10.1, "asymmetry": 0.14, "Vzz_axis": "at 13° to its shortest bond (to P)", "isotope": "17O", "quadrupole_coupling_size_MHz": 6.22, "highest_NQR_line_MHz": 1.86}, "O2": {"Vzz_1e21_V_per_m2": 10.5, "asymmetry": 0.81, "Vzz_axis": "towards a neighbouring P", "isotope": "17O", "quadrupole_coupling_size_MHz": 6.5, "highest_NQR_line_MHz": 1.77}, "O3": {"Vzz_1e21_V_per_m2": 10.5, "asymmetry": 0.78, "Vzz_axis": "towards a neighbouring P", "isotope": "17O", "quadrupole_coupling_size_MHz": 6.48, "highest_NQR_line_MHz": 1.78}, "O4": {"Vzz_1e21_V_per_m2": 10.5, "asymmetry": 0.13, "Vzz_axis": "at 13° to its shortest bond (to P)", "isotope": "17O", "quadrupole_coupling_size_MHz": 6.48, "highest_NQR_line_MHz": 1.94}, "O5": {"Vzz_1e21_V_per_m2": 10.5, "asymmetry": 0.07, "Vzz_axis": "towards a neighbouring P", "isotope": "17O", "quadrupole_coupling_size_MHz": 6.49, "highest_NQR_line_MHz": 1.95}, "O6": {"Vzz_1e21_V_per_m2": 10.5, "asymmetry": 0.78, "Vzz_axis": "towards a neighbouring P", "isotope": "17O", "quadrupole_coupling_size_MHz": 6.47, "highest_NQR_line_MHz": 1.78}, "O7": {"Vzz_1e21_V_per_m2": 10.3, "asymmetry": 0.73, "Vzz_axis": "towards a neighbouring P", "isotope": "17O", "quadrupole_coupling_size_MHz": 6.37, "highest_NQR_line_MHz": 1.76}, "O8": {"Vzz_1e21_V_per_m2": 10.2, "asymmetry": 0.14, "Vzz_axis": "at 14° to its shortest bond (to P)", "isotope": "17O", "quadrupole_coupling_size_MHz": 6.32, "highest_NQR_line_MHz": 1.89}, "O9": {"Vzz_1e21_V_per_m2": 10.2, "asymmetry": 0.09, "Vzz_axis": "at 13° to its shortest bond (to P)", "isotope": "17O", "quadrupole_coupling_size_MHz": 6.32, "highest_NQR_line_MHz": 1.89}, "O10": {"Vzz_1e21_V_per_m2": 10.3, "asymmetry": 0.7, "Vzz_axis": "towards a neighbouring P", "isotope": "17O", "quadrupole_coupling_size_MHz": 6.38, "highest_NQR_line_MHz": 1.77}, "O11": {"Vzz_1e21_V_per_m2": 10.6, "asymmetry": 0.79, "Vzz_axis": "towards a neighbouring P", "isotope": "17O", "quadrupole_coupling_size_MHz": 6.54, "highest_NQR_line_MHz": 1.79}, "O12": {"Vzz_1e21_V_per_m2": 10.3, "asymmetry": 0.11, "Vzz_axis": "at 12° to its shortest bond (to P)", "isotope": "17O", "quadrupole_coupling_size_MHz": 6.39, "highest_NQR_line_MHz": 1.91}, "O13": {"Vzz_1e21_V_per_m2": 9.33, "asymmetry": 0.4, "Vzz_axis": "at 15° to its shortest bond (to P)", "isotope": "17O", "quadrupole_coupling_size_MHz": 5.78, "highest_NQR_line_MHz": 1.68}, "O14": {"Vzz_1e21_V_per_m2": 10.4, "asymmetry": 0.73, "Vzz_axis": "towards a neighbouring P", "isotope": "17O", "quadrupole_coupling_size_MHz": 6.46, "highest_NQR_line_MHz": 1.79}, "O15": {"Vzz_1e21_V_per_m2": 9.9, "asymmetry": 0.75, "Vzz_axis": "towards a neighbouring P", "isotope": "17O", "quadrupole_coupling_size_MHz": 6.13, "highest_NQR_line_MHz": 1.69}, "O16": {"Vzz_1e21_V_per_m2": 10.4, "asymmetry": 0.11, "Vzz_axis": "towards a neighbouring P", "isotope": "17O", "quadrupole_coupling_size_MHz": 6.44, "highest_NQR_line_MHz": 1.93}, "O17": {"Vzz_1e21_V_per_m2": 10.3, "asymmetry": 0.05, "Vzz_axis": "towards a neighbouring P", "isotope": "17O", "quadrupole_coupling_size_MHz": 6.38, "highest_NQR_line_MHz": 1.91}, "O18": {"Vzz_1e21_V_per_m2": 10.4, "asymmetry": 0.68, "Vzz_axis": "towards a neighbouring P", "isotope": "17O", "quadrupole_coupling_size_MHz": 6.46, "highest_NQR_line_MHz": 1.8}, "O19": {"Vzz_1e21_V_per_m2": 10.3, "asymmetry": 0.83, "Vzz_axis": "towards a neighbouring P", "isotope": "17O", "quadrupole_coupling_size_MHz": 6.41, "highest_NQR_line_MHz": 1.74}, "O20": {"Vzz_1e21_V_per_m2": -9.39, "asymmetry": 0.58, "Vzz_axis": "at 79° to its shortest bond (to P)", "isotope": "17O", "quadrupole_coupling_size_MHz": 5.81, "highest_NQR_line_MHz": 1.65}, "O21": {"Vzz_1e21_V_per_m2": 10.2, "asymmetry": 0.11, "Vzz_axis": "at 13° to its shortest bond (to P)", "isotope": "17O", "quadrupole_coupling_size_MHz": 6.29, "highest_NQR_line_MHz": 1.88}, "O22": {"Vzz_1e21_V_per_m2": 10.6, "asymmetry": 0.74, "Vzz_axis": "towards a neighbouring P", "isotope": "17O", "quadrupole_coupling_size_MHz": 6.56, "highest_NQR_line_MHz": 1.81}, "O23": {"Vzz_1e21_V_per_m2": 10.6, "asymmetry": 0.69, "Vzz_axis": "towards a neighbouring P", "isotope": "17O", "quadrupole_coupling_size_MHz": 6.57, "highest_NQR_line_MHz": 1.83}, "O24": {"Vzz_1e21_V_per_m2": 10.4, "asymmetry": 0.22, "Vzz_axis": "at 13° to its shortest bond (to P)", "isotope": "17O", "quadrupole_coupling_size_MHz": 6.47, "highest_NQR_line_MHz": 1.92}}}, "ground_state": {"method": "r²SCAN+U", "program": "our DFT code", "energy_above_hull_meV_per_atom": 75, "magnetic_order": "antiferromagnetic", "kind_of_order_is_decided_in_this_method": false}, "notes_on_the_results": {"notes": ["By Löwdin's projections, O11's p orbital along the axis of Vzz holds 1.55 electrons, and the two across it 1.79 each on average; O22's p orbital along the axis of Vzz holds 1.55 electrons, and the two across it 1.79 each on average; O23's p orbital along the axis of Vzz holds 1.54 electrons, and the two across it 1.79 each on average. These counts move charge from anions to cations, so they compare only between sites with like neighbours, and to about 0.03 electron. In our tests such counts followed large changes of a gradient, but not always those of about 10%.", "Where the asymmetry is near 1, Vzz's sign and axis say little.", "The remaining notes are on the crystal's structure and ground state.", "The crystal's relaxation began in space group R3 with 36 atoms in the primitive cell, and didn't keep that symmetry.", "The magnetic order is undecided, since the lowest states are too close to rank with confidence.", "Against the structure on which the magnetic orders were first compared, the lowest one's relaxation shifts atoms by up to 0.16 Å.", "The electrons with a U may settle in several states, and this is the lowest that a search found in this cell."]}, "run_times": {"this_property": ["Our DFT code, r²SCAN+U single point with electric field gradients (72 atoms, 64 k-points, spin-polarised): 23 min on 16 vCPUs (AMD EPYC).", "Our DFT code, r²SCAN+U single point (72 atoms, 64 k-points, spin-polarised): 24 min on 16 vCPUs (AMD EPYC).", "Together these used 13 vCPU-hours."]}}